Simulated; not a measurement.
{"series": "Capture at the (+1/0) level of Hg on a cation's site, in several hosts", "what_changes": "the host", "about": "These values are gathered from the members' own records, and the series may have further members that aren't given here. A pair of members is compared in the methods that have both. The methods disagree on it if two put it in opposite orders, each by more than any stated margin, and it's otherwise too close to tell if one is within that margin. Signs are counted likewise. A percentage is null where the mean size is within the margin. Agreement between methods doesn't show that they're right.", "quantities": [{"quantity": "the level above the valence band, in eV", "methods_and_checks": ["DFT, in supercells of 120 to 224 sites, with the screened hybrid HSE06, r²SCAN with 1/ε∞ of exact exchange (DD-r²SCAN), the middle-range hybrid HISS and plain r²SCAN. Each has its own band edges and its own curves, along the line between the two charges' minima. A small v is a vacancy. HSE06's levels passed their lab check, missing 55 measured ones, mostly in Si, Ge and GaN, by 0.13 eV on average (10% of the gap), while HISS's and r²SCAN's failed it. HSE06's differences within a host missed by 0.14 eV, nearly their own mean size, its only three in oxides were about 0.4 eV too shallow, and no gate oxide or silicon nitride was checked."], "members": [{"member": "Hg_In in bixbyite In₂O₃", "note": "It lies on site 2 of In's 2 kinds (6 O at a mean 2.19 Å in the crystal). Its own record has further notes.", "HSE06": 0.88, "DD-r²SCAN": 1.23, "HISS": 1.24, "r²SCAN": 0.37}, {"member": "Hg_Sn in rutile SnO₂", "note": "It's outside the gap in r²SCAN.", "DD-r²SCAN": 0.94, "HISS": 0.95, "r²SCAN": -0.01}, {"member": "Hg_Ga in crystalline InGaZnO₄, with Ga and Zn ordered in rows", "note": "Its own record has further notes. It's outside the gap in r²SCAN.", "HSE06": 0.41, "DD-r²SCAN": 0.79, "HISS": 0.71}, {"member": "Hg_Ga in wurtzite GaN", "note": "It's outside the gap in r²SCAN.", "DD-r²SCAN": 0.46, "HISS": 0.48, "r²SCAN": -0.03}, {"member": "Hg_Ti in rutile TiO₂", "note": "+1 is never the stable charge. 0 is never the stable charge. Its own record has further notes.", "HSE06": 0.88, "DD-r²SCAN": 0.93, "HISS": 1.29, "r²SCAN": 0.36}, {"member": "Hg_Ge in rutile GeO₂", "note": "It's outside the gap in r²SCAN.", "HSE06": 0.53, "DD-r²SCAN": 0.92, "HISS": 0.92, "r²SCAN": -0.06}, {"member": "Hg_Ga in β-Ga₂O₃", "note": "It lies on site 2 of Ga's 2 kinds (6 O at a mean 2.00 Å in the crystal).", "HSE06": 1.13, "DD-r²SCAN": 1.72, "HISS": 1.54, "r²SCAN": 0.52}, {"member": "Hg_Al in wurtzite AlN", "HSE06": 0.58, "DD-r²SCAN": 1.06, "HISS": 0.94, "r²SCAN": 0.2}, {"member": "Hg_Hf in monoclinic HfO₂", "HSE06": 1.06, "DD-r²SCAN": 1.44, "HISS": 1.47, "r²SCAN": 0.54}, {"member": "Hg_Mg in rock-salt MgO", "HSE06": 1.01, "DD-r²SCAN": 1.89, "HISS": 1.43, "r²SCAN": 0.48}, {"member": "Hg_Si in α-quartz SiO₂", "note": "Its own record has further notes. In Hg_Si(+1), Hg has left its site. Its +1 is a form that was reached from a neighbouring charge, 0.46 eV (6% of the gap) under the search's, and other members may have such a form uncounted. The search for starts, in HSE06 or r²SCAN, met a state well under its own lowest Hg_Si(+1), at this charge or another, in which the host had rearranged further or another defect had formed. That state wasn't taken as a start.", "HSE06": 0.71, "DD-r²SCAN": 2.39, "HISS": 1.26, "r²SCAN": 0.2}, {"member": "Hg_Al in α-Al₂O₃", "HSE06": 1.59, "DD-r²SCAN": 2.45, "HISS": 1.99, "r²SCAN": 1.04}]}, {"quantity": "the mean of the two charges' relaxation energies, in eV", "methods_and_checks": ["DFT, in supercells of 120 to 224 sites, with the screened hybrid HSE06, r²SCAN with 1/ε∞ of exact exchange (DD-r²SCAN), the middle-range hybrid HISS and plain r²SCAN. Each has its own band edges and its own curves, along the line between the two charges' minima. A small v is a vacancy. These missed their lab check: 20 in HSE06, mostly in GaN, were too large by 0.17 eV on average (53% of their mean), as an offset and not a factor, though changes within a host were good to 28%."], "members": [{"member": "Hg_In in bixbyite In₂O₃", "note": "It lies on site 2 of In's 2 kinds (6 O at a mean 2.19 Å in the crystal). Its own record has further notes.", "HSE06": 0.93, "DD-r²SCAN": 0.99, "HISS": 1.12, "r²SCAN": 0.67}, {"member": "Hg_Sn in rutile SnO₂", "note": "r²SCAN's rests on an extended curve.", "DD-r²SCAN": 0.92, "HISS": 1.02, "r²SCAN": 0.7}, {"member": "Hg_Ga in crystalline InGaZnO₄, with Ga and Zn ordered in rows", "note": "Its own record has further notes.", "HSE06": 0.75, "DD-r²SCAN": 0.81, "HISS": 0.91, "r²SCAN": 0.41}, {"member": "Hg_Ga in wurtzite GaN", "note": "r²SCAN's rests on an extended curve.", "HSE06": 0.38, "DD-r²SCAN": 0.44}, {"member": "Hg_Ti in rutile TiO₂", "note": "+1 is never the stable charge. 0 is never the stable charge. Its own record has further notes. r²SCAN's rests on an extended curve.", "HSE06": 0.9, "DD-r²SCAN": 0.88, "HISS": 1.03, "r²SCAN": 0.75}, {"member": "Hg_Ge in rutile GeO₂", "note": "r²SCAN's rests on an extended curve.", "HSE06": 0.9, "DD-r²SCAN": 0.95, "HISS": 1.04, "r²SCAN": 0.71}, {"member": "Hg_Ga in β-Ga₂O₃", "note": "It lies on site 2 of Ga's 2 kinds (6 O at a mean 2.00 Å in the crystal). r²SCAN's rests on an extended curve.", "DD-r²SCAN": 0.88, "HISS": 0.93, "r²SCAN": 0.7}, {"member": "Hg_Al in wurtzite AlN", "HSE06": 0.52, "DD-r²SCAN": 0.61, "HISS": 0.67, "r²SCAN": 0.43}, {"member": "Hg_Hf in monoclinic HfO₂", "HSE06": 1.06, "DD-r²SCAN": 1.1, "HISS": 1.21, "r²SCAN": 0.88}, {"member": "Hg_Mg in rock-salt MgO", "note": "r²SCAN's rests on an extended curve.", "HSE06": 1.05, "DD-r²SCAN": 1.17, "HISS": 1.2, "r²SCAN": 0.91}, {"member": "Hg_Si in α-quartz SiO₂", "note": "Its own record has further notes. In Hg_Si(+1), Hg has left its site. Its +1 is a form that was reached from a neighbouring charge, 0.46 eV (6% of the gap) under the search's, and other members may have such a form uncounted. r²SCAN's rests on an extended curve.", "HSE06": 0.94, "DD-r²SCAN": 1.29, "HISS": 1.2, "r²SCAN": 0.67}, {"member": "Hg_Al in α-Al₂O₃", "HSE06": 1.0, "DD-r²SCAN": 1.1, "HISS": 1.12, "r²SCAN": 0.88}]}, {"quantity": "the classical barrier to capturing an electron, in eV, where the level is in the gap and the curves give one under 2.5", "methods_and_checks": ["DFT, in supercells of 120 to 224 sites, with the screened hybrid HSE06, r²SCAN with 1/ε∞ of exact exchange (DD-r²SCAN), the middle-range hybrid HISS and plain r²SCAN. Each has its own band edges and its own curves, along the line between the two charges' minima. A small v is a vacancy. These missed their lab check: half of 16 in HSE06 were 0.12 to 2.3 eV where the measured activation energy is under 0.09, so a high one doesn't show that the real capture is slow."], "members": [{"member": "Hg_In in bixbyite In₂O₃", "note": "It lies on site 2 of In's 2 kinds (6 O at a mean 2.19 Å in the crystal). Its own record has further notes. DD-r²SCAN's rests on an extended curve.", "r²SCAN": 0.06}, {"member": "Hg_Sn in rutile SnO₂"}, {"member": "Hg_Ga in crystalline InGaZnO₄, with Ga and Zn ordered in rows", "note": "Its own record has further notes."}, {"member": "Hg_Ga in wurtzite GaN", "note": "HSE06's is over 2.5."}, {"member": "Hg_Ti in rutile TiO₂", "note": "+1 is never the stable charge. 0 is never the stable charge. Its own record has further notes."}, {"member": "Hg_Ge in rutile GeO₂"}, {"member": "Hg_Ga in β-Ga₂O₃", "note": "It lies on site 2 of Ga's 2 kinds (6 O at a mean 2.00 Å in the crystal). HSE06's and r²SCAN's rest on an extended curve."}, {"member": "Hg_Al in wurtzite AlN", "note": "HSE06's is over 2.5."}, {"member": "Hg_Hf in monoclinic HfO₂", "note": "HSE06's is over 2.5."}, {"member": "Hg_Mg in rock-salt MgO", "note": "HSE06's is over 2.5."}, {"member": "Hg_Si in α-quartz SiO₂", "note": "Its own record has further notes. In Hg_Si(+1), Hg has left its site. Its +1 is a form that was reached from a neighbouring charge, 0.46 eV (6% of the gap) under the search's, and other members may have such a form uncounted. HSE06's is over 2.5."}, {"member": "Hg_Al in α-Al₂O₃", "note": "HSE06's is over 2.5."}]}, {"quantity": "the classical barrier to capturing a hole, in eV, where the level is in the gap and the curves give one under 2.5", "methods_and_checks": ["DFT, in supercells of 120 to 224 sites, with the screened hybrid HSE06, r²SCAN with 1/ε∞ of exact exchange (DD-r²SCAN), the middle-range hybrid HISS and plain r²SCAN. Each has its own band edges and its own curves, along the line between the two charges' minima. A small v is a vacancy. These missed their lab check: half of 16 in HSE06 were 0.12 to 2.3 eV where the measured activation energy is under 0.09, so a high one doesn't show that the real capture is slow."], "members": [{"member": "Hg_In in bixbyite In₂O₃", "note": "It lies on site 2 of In's 2 kinds (6 O at a mean 2.19 Å in the crystal). Its own record has further notes.", "HSE06": 0.0, "DD-r²SCAN": 0.05, "HISS": 0.02, "r²SCAN": 0.02}, {"member": "Hg_Sn in rutile SnO₂", "note": "DD-r²SCAN's rests on an extended curve.", "HSE06": 0.02, "DD-r²SCAN": 0.01, "HISS": 0.0}, {"member": "Hg_Ga in crystalline InGaZnO₄, with Ga and Zn ordered in rows", "note": "Its own record has further notes.", "HSE06": 0.03, "DD-r²SCAN": 0.0, "HISS": 0.01}, {"member": "Hg_Ga in wurtzite GaN", "note": "DD-r²SCAN's rests on an extended curve.", "HSE06": 0.01, "DD-r²SCAN": 0.01, "HISS": 0.0}, {"member": "Hg_Ti in rutile TiO₂", "note": "+1 is never the stable charge. 0 is never the stable charge. Its own record has further notes. DD-r²SCAN's rests on an extended curve.", "HSE06": 0.0, "DD-r²SCAN": 0.0, "HISS": 0.03, "r²SCAN": 0.05}, {"member": "Hg_Ge in rutile GeO₂", "note": "DD-r²SCAN's rests on an extended curve.", "HSE06": 0.03, "DD-r²SCAN": 0.0, "HISS": 0.0}, {"member": "Hg_Ga in β-Ga₂O₃", "note": "It lies on site 2 of Ga's 2 kinds (6 O at a mean 2.00 Å in the crystal). r²SCAN's rests on an extended curve.", "HSE06": 0.04, "r²SCAN": 0.01}, {"member": "Hg_Al in wurtzite AlN", "note": "HSE06's, DD-r²SCAN's and HISS's rest on an extended curve.", "HSE06": 0.0, "HISS": 0.07, "r²SCAN": 0.03}, {"member": "Hg_Hf in monoclinic HfO₂", "HSE06": 0.02, "r²SCAN": 0.01}, {"member": "Hg_Mg in rock-salt MgO", "note": "HISS's and r²SCAN's rest on an extended curve.", "HSE06": 0.0, "HISS": 0.03, "r²SCAN": 0.04}, {"member": "Hg_Si in α-quartz SiO₂", "note": "Its own record has further notes. In Hg_Si(+1), Hg has left its site. Its +1 is a form that was reached from a neighbouring charge, 0.46 eV (6% of the gap) under the search's, and other members may have such a form uncounted. DD-r²SCAN's, HISS's and r²SCAN's rest on an extended curve.", "HSE06": 0.01, "HISS": 0.01, "r²SCAN": 0.07}, {"member": "Hg_Al in α-Al₂O₃", "note": "r²SCAN's rests on an extended curve.", "r²SCAN": 0.01}]}]}